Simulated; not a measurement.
{"formula": "CoIrF6", "space_group": "R-3", "property": "dielectric response", "method": {"name": "r²SCAN+U (U = 2.3 eV on Co) finite displacements for the vibrations and the Born charges, by forces and Berry phases, and HSE06 perturbation theory for the electronic permittivity, at 0 K, in its magnetic order and averaged over that order's domains", "program": "dft", "known_error": "In our tests of this method on magnetic insulators in which HSE06 gave a value, most of them with a U, the electronic permittivity was typically 5% from the measured one (12 crystals, whose mean errors reached 10%), and the static one typically 7% (15, many measured at room temperature, whose mean errors reached 21%), but no tested crystal had a moment on a 4d or 5d metal."}, "notes": ["Perturbation theory here doesn't take r²SCAN with spin, so the electronic permittivity is HSE06's, on the same structure.", "The indices and the reflectance, at normal incidence, hold well below the gap and above the vibrations, and the polarisability is by Clausius and Mossotti's relation. A single permittivity is a mean over directions, and the single index and the reflectance follow from the mean electronic permittivity. The principal indices are listed lowest first, and the birefringence is their spread.", "Tensors have x along a and y in the plane of a and b, and a Born tensor is that of the atom at its site's listed position, with a row for each direction of the field.", "The listed frequencies are harmonic, at Γ and transverse, with each degenerate set given once. Stability away from Γ wasn't calculated.", "The values leave out spin–orbit coupling.", "The remaining notes are on the crystal's structure and ground state.", "With spin–orbit coupling a gap in r²SCAN+U is usually too narrow, so it needn't be nearer the real one than the gap without.", "The magnetic orders were compared without spin–orbit coupling, which is strong on Ir, and can change which is lowest.", "r²SCAN+U can choose the wrong magnetic order, or give one to a crystal that really has none."], "caution": "Some of these results are doubtful; see the notes after them.", "values": {"static_permittivity": 4.96, "electronic_permittivity": 2.88, "ionic_permittivity": 2.08, "refractive_index": 1.7, "principal_refractive_indices": [1.687, 1.687, 1.717], "birefringence": 0.03, "reflectance_below_the_gap": 0.067, "electronic_polarisability_Å3_per_formula_unit": 9.16, "static_permittivity_tensor": [[4.62, 0, 0], [0, 4.62, 0], [0, 0, 5.64]], "electronic_permittivity_tensor": [[2.85, 0, 0], [0, 2.85, 0], [0, 0, 2.95]], "born_charges_e": [{"site": "Co", "mean": 2.49, "tensor": [[2.35, 0.43, 0], [-0.43, 2.35, 0], [0, 0, 2.76]]}, {"site": "Ir", "mean": 3.76, "tensor": [[3.72, -0.36, 0], [0.36, 3.72, 0], [0, 0, 3.82]]}, {"site": "F", "mean": -1.04, "tensor": [[-1.44, -0.3, 0.79], [-0.27, -0.58, 0.26], [0.78, 0.26, -1.1]]}], "infrared_active_frequencies_cm-1": [193, 196, 219, 244, 348, 357, 552, 554], "permittivity_that_each_adds": [0.42, 0.32, 0.04, 0.06, 0.07, 0.22, 0.34, 0.6], "other_optical_frequencies_cm-1": [146, 223, 249, 262, 534, 619], "highest_polar_longitudinal_frequency_cm-1": 648}, "structure": {"cell": {"a": 5.02, "c": 13.694}, "sites": [["Co", "3a", 0, 0, 0], ["Ir", "3b", 0, 0, 0.5], ["F", "18f", -0.0098, 0.3477, 0.7512]], "relaxed_in": "r²SCAN+U (U = 2.3 eV on Co)", "starting_structure": "a calculated one from the Open Quantum Materials Database"}, "ground_state": {"method": "r²SCAN+U", "program": "dft", "energy_above_hull_meV_per_atom": 0, "magnetic_order": "antiferromagnetic"}, "notes_on_the_results": {"notes": ["Of the 2.08 that the ions add to the mean permittivity, 0.60 comes from the vibration at 554 cm⁻¹ (kinetic energy 86% F and 14% Ir), 0.42 from that at 193 cm⁻¹ (65% Co and 30% F) and 0.34 from that at 552 cm⁻¹ (85% F and 15% Ir). The polar vibrations' mean frequency, weighted by what each adds and taken over inverse squares, is 277 cm⁻¹.", "The lowest optical vibration's kinetic energy is 100% F, and the highest one's 100% F.", "Where the gap without exact exchange is narrow or closed, as it is here, HSE06's electronic permittivity can be far off.", "The structure's symmetry forbids piezoelectricity.", "For comparison, the crystal was relaxed again and calculated wholly in PBEsol, with a U of 3.32 eV on Co and 2.5 eV on Ir. Its volume there is 1.0% larger. Its gap on the k-mesh is then 0.86 eV. That gives a mean electronic permittivity of 3.57 and a static one of 5.75, with the lowest vibration at 135 cm⁻¹. That relaxation, and any run in PBEsol with phonons or Berry phases, count in this record's times, but not in its values.", "The remaining notes are on the crystal's structure and ground state.", "In its magnetic order, a distortion strains the crystal by up to 1.2% and shifts atoms by up to 0.03 Å, which is averaged out in the structure that is given.", "The crystal has moments on Ir, which has no U, and in our tests on such compounds the gap in r²SCAN+U was typically a third of HSE06's."]}, "run_times": {"this_property": ["r²SCAN+U finite-difference Γ-point phonons with their ground state (16 atoms, 200 k-points, spin-polarised): 14 min on 16 vCPUs (AMD EPYC).", "r²SCAN+U single point with Berry-phase polarisation, 25 runs (16 atoms, 280 k-points, spin-polarised): 24 to 79 s each on 16 vCPUs (AMD EPYC), summing to 27 min.", "HSE06 single point (16 atoms, 48 k-points, spin-polarised): 9.5 min on 16 vCPUs (AMD EPYC).", "HSE06 DFPT permittivity and Born charges with their ground state (16 atoms, 48 k-points, further k-points of its own for the field's response, spin-polarised): 5.1 min on 32 vCPUs (AMD EPYC).", "PBEsol+U single point, 4 runs (16 atoms, spin-polarised): from 8 s (24 k-points, light settings) to 12 s (54 k-points) on 4 vCPUs (AMD EPYC), summing to 41 s.", "PBEsol+U single point, 2 runs (16 atoms, spin-polarised): 15 s (192 k-points) and 15 s (200 k-points) on 16 vCPUs (AMD EPYC).", "PBEsol+U search for the lowest filling of the orbitals, 2 runs (16 atoms, 18 k-points, spin-polarised, light settings): 8 to 40 s each on 4 vCPUs (AMD EPYC).", "PBEsol+U relaxation (16 atoms, 90 k-points, spin-polarised, 8 steps): 12 s on 16 vCPUs (AMD EPYC).", "PBEsol+U single point with band energies, 2 runs (16 atoms, 200 k-points, spin-polarised): 16 s (bands at 74 k-points) and 30 s (bands at 304 k-points) on 16 vCPUs (AMD EPYC).", "PBEsol+U DFPT Γ-point phonons, permittivity and Born charges with their ground state (16 atoms, 108 k-points, 144-point k-mesh for the field's response in a reduced basis, spin-polarised): 53 min on 16 vCPUs (AMD EPYC).", "Together these used 31 vCPU-hours."]}}